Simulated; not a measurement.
{"formula": "Ca2Ag4F9", "space_group": "C2/c", "property": "relaxed structure and formation energy", "method": {"name": "r²SCAN", "program": "dft", "known_error": "On oxides and halides in our tests, it missed measured formation enthalpies by 0.07 eV per atom and volumes by 1% on average. Its competing phases and elements may have used any of our builds. Put on one zero, their energies agreed within 0.13 meV per atom in nine of ten, but about one magnetic run in fifty ended in another state."}, "notes": ["The hull is built from a list of measured and predicted phases of these elements, in the same method. Most of those were relaxed by a learned potential and then loosely by DFT, which in a few left the potential's cell as it was.", "In our tests the cohesive energies of 22 transition metals missed by 0.4 eV per atom on average, and a compound carries its elements' errors in proportion.", "The states at the Fermi level are averaged over about 0.1 eV.", "A label such as Ag1 counts that element's sites, in the structure's order.", "The formation energy is relative to fcc Ag, fcc Ca and F₂ molecules.", "Our list of phases has no other structure of this formula, so none was compared.", "Without a U, r²SCAN can turn an insulating oxide or halide with moments into a metal.", "r²SCAN can give a metal moments that are too large, or that the real one lacks, and can choose the wrong order."], "caution": "Some of these results are doubtful; see the notes after them.", "structure": {"cell": {"a": 10.32, "b": 6.229, "c": 13.716, "beta": 92.12}, "sites": [["Ag", "8f", 0.1563, -0.0102, 0.2253], ["Ag", "8f", 0.1618, -0.0031, 0.4881], ["Ca", "8f", 0.0227, 0.5276, 0.8716], ["F", "4e", 0, 0.7284, 0.25], ["F", "8f", 0.0123, 0.1004, 0.3788], ["F", "8f", 0.1412, 0.3728, 0.241], ["F", "8f", 0.1072, 0.3545, 0.5266], ["F", "8f", 0.2024, 0.3225, 0.9078]], "relaxed_in": "r²SCAN", "before_relaxation": {"source": "a calculated one from the Alexandria database", "space_group": "C2/c", "cell": {"a": 10.339, "b": 6.082, "c": 15.866, "beta": 92.94}, "sites": [["Ag", "8f", 0.1615, 0.0179, 0.1934], ["Ag", "8f", 0.1622, 0.0087, 0.4859], ["Ca", "8f", 0.0063, 0.4849, 0.8559], ["F", "4e", 0, 0.7795, 0.25], ["F", "8f", 0.0026, 0.1618, 0.4008], ["F", "8f", 0.1401, 0.3904, 0.2505], ["F", "8f", 0.1437, 0.3045, 0.5759], ["F", "8f", 0.1838, 0.3335, 0.9223]]}}, "values": {"formation_energy_eV_per_atom": -2.365, "energy_above_hull_meV_per_atom": 66, "cohesive_energy_eV_per_atom": 3.94, "band_gap_eV": 0.0, "states_at_fermi_level_per_eV_per_atom": 0.37, "unenhanced_sommerfeld_coefficient_mJ_per_K2_per_mol_of_atoms": 0.86, "density_g_per_cm3": 5.15, "volume_Å3_per_atom": 14.69, "magnetic_order": "ferromagnetic", "kind_of_order_is_decided_in_this_method": false, "net_moment_μB_per_formula_unit": 1.0, "dimensions_of_bonding": 3, "is_polar": false, "nearest_neighbours_Å": {"Ag–F": 2.21, "Ca–F": 2.25}, "neighbours": {"Ag1": "6 F at 2.25 to 2.71 Å [1 more F at 3.19 Å]", "Ag2": "6 F at 2.21 to 2.68 Å", "Ca": "7 F at 2.25 to 2.38 Å", "F1, F3 and F4": "2 Ca at 2.25 to 2.38 Å and 2 Ag at 2.25 to 2.57 Å", "F2": "4 Ag (2 at 2.21 to 2.32 and 2 at 2.68 to 2.71 Å) and 1 Ca at 2.32 Å", "F5": "3 Ag (1 at 2.24, 1 at 2.32 and 1 at 2.65 Å) and 1 Ca at 2.29 Å"}, "shortest_distances_of_other_pairs_Å": {"Ag–Ag": 3.26, "Ca–Ca": 3.35, "Ag–Ca": 3.62}, "lowest_mixture_of_other_formulas": [{"formula": "AgF", "space_group": "P6_3/mmc", "share_of_atoms": 0.4, "formation_energy_eV_per_atom": -1.159, "structure_is_from": "our own calculations"}, {"formula": "CaAgF4", "space_group": "I4/mcm", "share_of_atoms": 0.4, "formation_energy_eV_per_atom": -2.798, "structure_is_by_analogy": true}, {"formula": "CaF2", "space_group": "Fm-3m", "share_of_atoms": 0.2, "formation_energy_eV_per_atom": -4.245, "structure_is_from": "the Materials Project"}], "energy_above_that_mixture_meV_per_atom": 66}, "notes_on_the_results": {"notes": ["DFT reaches this structure both by itself and after a learned potential has taken the relaxation's first steps. No distortion of lower symmetry was looked for, except any that an order of spins or orbitals brings, so the crystal may be unstable against one.", "The crystal's relaxation moved far from the starting structure.", "Through its 6 F, Ag1 shares a face with 1 Ag, edges with 1 Ag and 3 Ca, and corners with 6 Ag (Ag–F–Ag 94 to 151°) and 3 Ca. Through its 6 F, Ag2 shares edges with 4 Ag and 2 Ca, and corners with 4 Ag (Ag–F–Ag 94 to 151°) and 4 Ca. Through its 7 F, Ca shares a face with 1 Ca, edges with 5 Ag and 1 Ca, and corners with 7 Ag.", "The AgF in the mixture lies 20 meV per atom below a measured form, which is in space group Fm-3m (COD 9008598).", "The magnetic order is undecided, since the lowest states are too close to rank with confidence.", "Its Fermi level lies about 0.2 eV below a gap of about 1.9 eV, with 2 holes between them for every 30 atoms."]}, "run_times": {"relaxation_and_ground_state": ["The learned potential PET-MAD, first guess at the structure, which DFT may not use (30 atoms): 17 s on 4 vCPUs (AMD EPYC).", "r²SCAN single point, 23 runs: from 10 s (30 atoms, 64 k-points, light settings) to 2.9 min (60 atoms, 96 k-points, spin-polarised) on 16 vCPUs (AMD EPYC), summing to 13 min.", "r²SCAN relaxation, 5 runs (spin-polarised): from 19 s (30 atoms, 42 k-points, 2 steps) to 10 min (60 atoms, 96 k-points, 7 steps) on 16 vCPUs, summing to 14 min.", "r²SCAN single point with band energies, 2 runs (30 atoms, 192 k-points, spin-polarised): 50 s (bands at 5 k-points) and 98 s (bands at 164 k-points) on 16 vCPUs (AMD EPYC).", "Together these used 7.9 vCPU-hours."]}}